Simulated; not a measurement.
{"material": "amorphous Fe₆₁B₂₀P₁₉", "nominal_atomic_percent": {"B": 20.0, "Fe": 61.0, "P": 19.0}, "how_its_cells_were_made": "The learned potential PET-OMat-S 1.0 cooled 4 melts of about 100 atoms (starting temperature 2200 to 2300 K) at 59 to 62 K/ps, with its pressure corrected to DFT's, to 45% of their starting temperature, and then to 300 K in a few ps. VASP, in r²SCAN at one k-point, with collinear spin from a ferromagnetic start, then relaxed each glass's atoms and volume at 0 K. So fast a quench leaves more disorder than a real glass has, and the composition may really crystallise or unmix.", "cell": "Number 2 of 3. One cell's values scatter about the glass's.", "atoms_in_the_cell": {"B": 21, "Fe": 62, "P": 19}, "structure": {"method": "A learned potential's quench, relaxed in r²SCAN by VASP.", "cubic_cell_side_angstrom": 10.208, "positions_angstrom": {"B": [[7.28, 2.08, 7.79], [6.3, 0.99, 5.3], [5.74, 0.36, 0.69], [9.15, 6.06, 3.01], [0.96, 9.59, 1.35], [5.63, 7.46, 4.19], [3.82, 3.93, 6.65], [2.43, 0.27, 1.89], [0.97, 9.8, 3.1], [4.38, 1.12, 7.8], [4.97, 4.97, 9.3], [8.31, 6.11, 4.57], [1.51, 1.95, 4.89], [6.64, 6.58, 6.87], [1.79, 0.51, 5.9], [5.84, 1.08, 2.31], [2.28, 3.46, 7.38], [3.79, 5.54, 6.0], [2.86, 2.67, 4.07], [4.76, 9.18, 0.24], [1.74, 6.61, 4.05]], "Fe": [[1.24, 1.96, 2.79], [8.16, 1.88, 5.96], [10.19, 0.44, 4.66], [4.41, 4.0, 4.61], [5.95, 3.3, 2.53], [9.47, 0.43, 2.07], [5.96, 1.36, 9.11], [1.34, 1.25, 0.5], [7.42, 1.37, 3.58], [5.42, 5.03, 7.26], [1.25, 7.29, 8.61], [0.63, 9.34, 7.01], [4.45, 9.4, 8.4], [4.94, 7.49, 2.07], [2.04, 4.23, 5.49], [2.97, 5.38, 8.22], [8.61, 8.19, 7.85], [6.27, 5.7, 4.97], [0.77, 2.19, 6.76], [9.03, 3.0, 8.06], [6.63, 9.06, 9.64], [4.56, 7.52, 6.26], [2.66, 9.06, 0.11], [10.14, 7.82, 4.23], [2.1, 8.7, 5.08], [4.52, 7.08, 9.66], [8.27, 4.04, 4.16], [5.57, 2.39, 6.66], [7.44, 7.29, 3.11], [6.97, 6.31, 8.97], [3.59, 2.3, 2.07], [1.95, 6.64, 6.19], [3.73, 6.49, 4.16], [0.88, 6.3, 2.2], [7.02, 9.46, 1.91], [6.74, 3.78, 8.86], [7.54, 7.96, 5.51], [6.55, 0.03, 7.06], [4.83, 1.6, 4.06], [8.29, 5.43, 6.68], [4.31, 10.13, 5.94], [6.1, 9.49, 4.16], [3.36, 4.75, 0.48], [1.61, 3.11, 9.18], [8.48, 0.55, 8.36], [7.27, 1.89, 0.99], [0.11, 9.49, 9.74], [0.52, 4.82, 7.58], [0.69, 5.32, 10.04], [2.73, 0.49, 3.96], [4.01, 3.08, 8.5], [2.32, 0.6, 8.08], [10.02, 4.17, 2.37], [5.99, 5.29, 0.96], [3.24, 2.03, 6.1], [2.23, 8.27, 2.5], [9.51, 8.19, 1.87], [4.35, 9.94, 2.1], [0.1, 5.49, 4.73], [3.74, 1.06, 10.1], [8.67, 5.99, 0.93], [2.25, 4.52, 3.08]], "P": [[8.77, 4.94, 9.01], [9.65, 3.66, 5.89], [8.32, 0.02, 0.25], [1.54, 3.49, 1.13], [2.38, 6.83, 0.42], [6.45, 3.2, 4.82], [8.39, 9.41, 3.72], [0.24, 1.36, 8.77], [2.73, 8.47, 7.48], [7.88, 4.03, 1.71], [6.15, 8.14, 7.78], [5.1, 3.11, 0.3], [8.76, 9.88, 6.25], [6.9, 7.36, 0.85], [4.05, 8.73, 3.97], [9.6, 7.42, 9.79], [9.4, 2.25, 3.41], [4.42, 5.12, 2.57], [10.0, 6.86, 6.71]]}}, "density": {"method": "The volume that VASP's r²SCAN gave after the learned potential's quench.", "known_error": "Against 31 measured amorphous metals it was 3% high on average, and its root-mean-square error in a change was 9%.", "g_per_cm3": 6.68}}